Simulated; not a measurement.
{"formula": "Rb3PuF6", "space_group": "C2", "property": "electric field gradients and quadrupole couplings", "method": {"name": "r²SCAN+U (U = 1 eV on Pu)", "program": "dft", "known_error": "In our tests on 74 crystals, none a known magnet or with a U, 83 quadrupole couplings lay typically 10% from the measured ones, but small ones can be far off, and in four salts with nearly degenerate d orbitals Fe's Mössbauer splittings were mostly 1.6 to 3 times too large."}, "notes": ["The gradients are for atoms at rest. Vzz is the tensor's principal value of largest size. A coupling is the size of eQVzz/h, for the isotope's tabulated quadrupole moment Q (Stone, IAEA, INDC(NDS)-0833, 2021). A site's number counts its element's sites in the structure's order.", "Spin–orbit coupling is left out, which can move the gradients at and beside Pu. In our tests it moved some heavy elements' by next to nothing, and Bi's in Bi₂Se₃ by over half.", "The gradients are those of the magnetic state, whose order, uneven filling of the orbitals or slight distortion can give a site a gradient or an asymmetry that the structure's symmetry forbids. Where it makes a site's atoms differ, the largest is given. An NQR line leaves out the hyperfine field of that order, which would split it.", "The remaining notes are on the crystal's structure and ground state.", "With spin–orbit coupling a gap in r²SCAN+U is usually too narrow, so it needn't be nearer the real one than the gap without.", "r²SCAN+U can choose the wrong magnetic order, or give one to a crystal that really has none."], "caution": "Some of these results are doubtful; see the notes after them.", "values": {"sites": {"Rb1": {"Vzz_1e21_V_per_m2": -2.32, "asymmetry": 0.59, "Vzz_axis": "at 44° to its shortest bond (to F)", "isotope": "87Rb", "quadrupole_coupling_size_MHz": 7.48, "highest_NQR_line_MHz": 3.95}, "Rb2": {"Vzz_1e21_V_per_m2": 4.47, "asymmetry": 0.27, "Vzz_axis": "at 88° to its shortest bond (to F)", "isotope": "87Rb", "quadrupole_coupling_size_MHz": 14.4, "highest_NQR_line_MHz": 7.3}, "Pu": {"Vzz_1e21_V_per_m2": null}, "F1": {"Vzz_1e21_V_per_m2": 1.02, "asymmetry": 0.47}, "F2": {"Vzz_1e21_V_per_m2": -1.6, "asymmetry": 0.95}, "F3": {"Vzz_1e21_V_per_m2": 0.89, "asymmetry": 0.38}}}, "structure": {"cell": {"a": 11.655, "b": 6.769, "c": 6.821, "beta": 125.26}, "sites": [["Rb", "2a", 0, 0, 0], ["Rb", "4c", 0.249, 0.9785, 0.7273], ["Pu", "2b", 0, 0.5044, 0.5], ["F", "4c", 0.0719, 0.2628, 0.3616], ["F", "4c", 0.0751, 0.7204, 0.3397], ["F", "4c", 0.2206, 0.5719, 0.8458]], "relaxed_in": "r²SCAN+U (U = 1 eV on Pu)", "starting_structure": "a calculated one from the Alexandria database"}, "ground_state": {"method": "r²SCAN+U", "program": "dft", "energy_above_hull_meV_per_atom": 37, "magnetic_order": "ferromagnetic", "kind_of_order_is_decided_in_this_method": false}, "notes_on_the_results": {"notes": ["In 10²¹ V/m², Vzz comes out as +13.1 (asymmetry 0.55) at Pu. That isn't given as a value, since the f shell may be partly filled, and this calculation can't be relied on for which of its orbitals are filled.", "Where the asymmetry is near 1, Vzz's sign and axis say little.", "The remaining notes are on the crystal's structure and ground state.", "Another structure of this formula, one from Alexandria in space group P2_1/c, lies 5 meV per atom below the crystal.", "The ground state's moments on plutonium are the spins alone, without the orbital moments that spin–orbit coupling brings. The real moments on plutonium, and their order, may be quite different, or they may vanish.", "The magnetic order is undecided, since the lowest states are too close to rank with confidence.", "The gap depends on the order: in r²SCAN+U and on the same k-points, another state, with opposed spins and no net moment, has a gap that is 0.06 eV wider.", "The electrons with a U may settle in several states, and this is the lowest that a search found in this cell."]}, "run_times": {"this_property": ["r²SCAN+U single point with electric field gradients (10 atoms, 192 k-points, spin-polarised): 65 s on 16 vCPUs (Intel Xeon)."]}}